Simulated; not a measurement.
{"formula": "AlSb", "space_group": "F-43m", "property": "the elastic constants, and the bulk, shear and Young's moduli, in a hybrid", "method": {"name": "small strains in a hybrid, starting from the crystal as relaxed in r²SCAN0", "program": "dft", "run_in": "r²SCAN0", "as_run": ["The DFT code strained the relaxed crystal in r²SCAN0. Its stresses are corrected for a coarse k-mesh by runs of r²SCAN."], "in_general": "The crystal is strained slightly along each independent direction, in the hybrid that relaxed it and its own magnetic order. Each cell's atoms are relaxed on a coarse k-mesh, and r²SCAN's change of stress on a fine one corrects for that, except in a magnetic or correlated insulator, or where a strain nearly closes r²SCAN's gap. The moduli are Hill's means at 0 K. The DFT code relaxes the crystal and each strained cell's atoms, and gives the stresses. Our own scripts combine them and fit the constants."}, "notes": ["The DFT code strained the relaxed crystal in r²SCAN0. Its stresses are corrected for a coarse k-mesh by runs of r²SCAN."], "values": {"bulk_modulus_in_GPa": 60, "shear_modulus_in_GPa": 35, "Young's_modulus_in_GPa": 88}, "structure": {"cell": {"a": 6.146}, "sites": [["Al", "4a", 0, 0, 0], ["Sb", "4c", 0.25, 0.25, 0.25]], "relaxed_in": "r²SCAN0", "starting_structure": "a measured one from the Crystallography Open Database"}, "notes_on_the_results": {"notes": ["Elastic constants in GPa (atoms relaxed under strains of about 1%): C₁₁ = 92.7, C₁₂ = 43.5, C₄₄ = 44.5.", "A polycrystal, by Hill's mean: bulk modulus 59.9 GPa, shear modulus 35.1 GPa, Young's modulus 88.1 GPa, Poisson's ratio 0.26.", "Held at the hybrid's lattice and not its own, and with its atoms relaxed, r²SCAN gives a bulk modulus of 59.6 GPa and a shear modulus of 32.8 GPa."]}, "run_times": {"this_calculation": ["r²SCAN relaxation in a fixed cell for the elastic constants, 3 runs (2 atoms, 7×7×7 k-mesh): from 4 s (1 step) to 18 s (3 steps) on 4 vCPUs (AMD EPYC), summing to 40 s.", "r²SCAN0 relaxation in a fixed cell for the elastic constants, 2 runs (2 atoms, 5×5×5 k-mesh, 3 steps): 23 to 42 s each on 16 vCPUs (AMD EPYC).", "r²SCAN single point for the elastic constants, 4 runs (2 atoms): from 2 s (5×5×5 k-mesh) to 3 s (7×7×7 k-mesh) on 4 vCPUs (AMD EPYC), summing to 10 s.", "Together these used 21 vCPU-minutes."]}}